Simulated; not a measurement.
{"formula": "Na3LiPu2Te6", "space_group": "C2/m", "property": "magnetic ground state among collinear orders", "method": {"name": "r²SCAN+rVV10", "program": "dft", "known_error": "On compounds of Ce, Yb and the actinides in our tests, it told rightly whether a magnet has a net moment or is an antiferromagnet in 29 of 41, and gave moments to 30 of 43 that have no magnetic order."}, "notes": ["The moments are spins alone, and a site's is that within a sphere whose radius is about 0.4 of its atom's shortest bond.", "A label such as Te2 counts that element's sites, in the structure's order.", "The values with spin–orbit coupling rest on a further run, with no atom moved and the spins started along c. All the others leave it out. A small change in an actinide's spin doesn't show that the coupling matters little.", "A partly filled 5f shell has several states in r²SCAN, and a calculation can end in one that is up to 0.1 eV per atom above the lowest, with another gap and another ranking of the magnetic orders.", "The moments on plutonium are the spins alone, without the orbital moment, which opposes the spin and is usually as large or larger. The real moments on plutonium, and their order, may be quite different, or they may vanish. With five 5f electrons plutonium's real moment is about 1 μB at most, and with six it is zero, so a larger spin here doesn't mean a larger real moment.", "The fillings of the 5f orbitals in these states weren't compared, so some of the difference between them may not be a coupling of the spins.", "The ground state's band edges weren't searched for again with spin–orbit coupling, so its gap with that may be too wide. The ground state's two gaps alone don't show whether spin–orbit coupling has inverted the bands.", "With spin–orbit coupling a gap in r²SCAN+rVV10 is usually too narrow, unless the bands are inverted, so it needn't be nearer the real one than the gap without."], "caution": "Some of these results are doubtful; see the notes after them.", "structure": {"cell": {"a": 7.732, "b": 13.096, "c": 7.718, "beta": 108.51}, "sites": [["Na", "2a", 0, 0, 0], ["Na", "4g", 0, 0.3348, 0], ["Li", "2d", 0, 0.5, 0.5], ["Pu", "4h", 0, 0.1666, 0.5], ["Te", "4i", 0.2416, 0, 0.7334], ["Te", "8j", 0.2468, 0.3308, 0.7321]], "relaxed_in": "r²SCAN+rVV10", "starting_structure": "a calculated one from the Alexandria database"}, "values": {"magnetic_order": "antiferromagnetic", "kind_of_order_is_decided_in_this_method": true, "net_moment_μB_per_formula_unit": 0.0, "site_moments_μB": {"Pu": [4.53, -4.53], "Te2": [0.13, -0.13]}, "with_spin_orbit": {"sizes_of_spin_moments_μB": {"Pu": 4.3}}, "without_it_on_the_same_k_points": {"sizes_of_spin_moments_μB": {"Pu": 4.53}}, "list_of_orders": [{"order": "spins opposed in 1/3 of the Pu–Pu pairs at 4.48 Å and all at 7.57 Å", "energy_meV_per_magnetic_atom": -70}, {"order": "the ground state's order (spins opposed in 1/3 of the Pu–Pu pairs at 4.48 Å and none at 7.57 Å)", "energy_meV_per_magnetic_atom": -69}, {"order": "spins opposed in 2/3 of the Pu–Pu pairs at 4.48 Å and none at 7.57 Å", "energy_meV_per_magnetic_atom": -60}, {"order": "spins opposed in 2/3 of the Pu–Pu pairs at 4.48 Å and all at 7.57 Å", "energy_meV_per_magnetic_atom": -57}, {"order": "spins opposed in all of the Pu–Pu pairs at 4.48 Å and none at 7.57 Å", "energy_meV_per_magnetic_atom": -54}, {"order": "parallel spins", "energy_meV_per_magnetic_atom": 0}]}, "ground_state": {"method": "r²SCAN+rVV10", "program": "dft", "energy_above_hull_meV_per_atom": 59}, "notes_on_the_results": {"notes": ["By their coarse meshes of k-points, the list's energies can be several meV off.", "Spins are opposed in all of the Pu–Pu pairs at 4.37 Å and in none at 4.44 Å. The spins form (010) layers 2.2 to 4.4 Å apart, two up and two down.", "This is the lowest state found from 12 collinear starts. The list's distances and energies, per Pu, are from rougher runs with fewer k-points, on the structure relaxed from parallel spins. With the two compared states relaxed and with the full k-points, this state lies 99 meV per Pu below parallel spins. The order that is lowest in the list ends 6.1 meV per Pu above this one. The list leaves out further states, from −47 up.", "In r²SCAN+rVV10, a gap as narrow as this crystal's is often half the real one, or less."]}}